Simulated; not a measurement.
{"formula": "NbNi14In", "space_group": "P4/mmm", "property": "altermagnetism and spin splitting", "method": {"name": "r²SCAN", "program": "dft", "known_error": "Its classing of a given order agreed with a second analysis for all 137 antiferromagnets in our tests, so it is as sure as the calculated order and structure."}, "notes": ["The remaining notes are on the crystal's structure and ground state.", "r²SCAN can give a metal moments that are too large, or that the real one lacks, and can choose the wrong order."], "caution": "The crystal's structure or ground state is in some doubt; see the notes after the results.", "values": {"is_altermagnet": false, "largest_spin_moment_within_a_sphere_μB": 0.97}, "structure": {"cell": {"a": 5.07, "c": 7.122}, "sites": [["Nb", "1a", 0, 0, 0], ["Ni", "1b", 0, 0, 0.5], ["Ni", "1d", 0.5, 0.5, 0.5], ["Ni", "2e", 0, 0.5, 0.5], ["Ni", "2f", 0, 0.5, 0], ["Ni", "8r", 0.247, 0.247, 0.2649], ["In", "1c", 0.5, 0.5, 0]], "relaxed_in": "r²SCAN", "starting_structure": "a calculated one from the Alexandria database"}, "ground_state": {"method": "r²SCAN", "program": "dft", "energy_above_hull_meV_per_atom": 60, "magnetic_order": "antiferromagnetic", "kind_of_order_is_decided_in_this_method": false}, "notes_on_the_results": {"notes": ["In the calculated order, spins are parallel out to 3.63 Å, and opposed in all of the Ni5–Ni5 pairs at 3.77 Å and in none at 4.18 Å. An element's sites are numbered as they come in the structure. The real crystal's pattern can be another.", "It isn't an altermagnet, since a translation takes one spin's atoms to the other's, which makes the two spins' bands the same at every k-point. None of the orders that were searched is one.", "The remaining notes are on the crystal's structure and ground state.", "The magnetic order is undecided, since the lowest states are too close to rank with confidence."]}}